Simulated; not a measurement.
{"formula": "Zr2OS3", "space_group": "C2/m", "property": "band gap under pressure", "method": {"name": "r²SCAN, from cells of slightly less and more volume with the shape and atoms relaxed, at 0 K", "program": "dft", "known_error": "In our tests of r²SCAN on nine mostly stiff crystals without moments, the gap's dE/d ln V was on average 1.0 eV from the measured one and its dE/dP 7 meV per GPa, though a soft crystal's error per GPa can be many times that."}, "notes": ["The remaining notes are on the crystal's structure and ground state.", "The gap in r²SCAN is typically 20 to 30% too narrow, by our tests."], "structure": {"cell": {"a": 14.37, "b": 3.705, "c": 9.599, "beta": 117.14}, "sites": [["Zr", "4i", 0.0967, 0, 0.4405], ["Zr", "4i", 0.3541, 0, 0.188], ["O", "4i", 0.0698, 0, 0.6446], ["S", "4i", 0.1559, 0, 1.0009], ["S", "4i", 0.2749, 0, 0.3806], ["S", "4i", 0.4512, 0, 0.7602]], "relaxed_in": "r²SCAN", "starting_structure": "a calculated one from the Alexandria database"}, "values": {"gap_slope_with_pressure_meV_per_GPa": -37.4, "gap_slope_with_log_volume_eV": 2.23, "least_direct_gap_slope_with_log_volume_eV": 2.84, "hydrostatic_bulk_modulus_GPa": 59.7}, "ground_state": {"method": "r²SCAN", "program": "dft", "energy_above_hull_meV_per_atom": 81, "band_gap_eV": 1.4, "magnetic_order": "none"}, "notes_on_the_results": {"notes": ["With 2% less and more volume (steps of 0.02 in ln V), and the shape and atoms relaxed, the pressure changes by +1.29 and −1.10 GPa, which is a bulk modulus of 59.7 GPa. Each 1% of volume changes a by 0.37%, b by 0.32% and c by 0.41%, and the angles too.", "The r²SCAN gap changes by −44 meV when squeezed and by +46 meV when stretched, so dE/d ln V is 2.23 eV and dE/dP is −37.4 meV per GPa.", "The least direct gap changes by −60 meV when squeezed and by +54 meV when stretched, so its dE/d ln V is 2.84 eV and its dE/dP is −47.6 meV per GPa."]}, "run_times": {"this_property": ["r²SCAN relaxation in a fixed cell, 7 runs (12 atoms, 200 k-points): from 10 s (3 steps) to 20 s (6 steps) on 16 vCPUs (AMD EPYC), summing to 1.8 min.", "r²SCAN single point with band energies, 3 runs (12 atoms, 48 k-points, bands at 36 k-points): 9 to 10 s each on 4 vCPUs (AMD EPYC), summing to 29 s.", "Together these used 31 vCPU-minutes."]}}